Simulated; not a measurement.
{"formula": "Ti2CrPt", "space_group": "P4/mmm", "property": "electric field gradients and quadrupole couplings", "method": {"name": "r²SCAN", "program": "dft", "known_error": "These runs use the DFT code's usual PAW data, as the ground state did."}, "notes": ["The gradients are for atoms at rest. Vzz is the tensor's principal value of largest size. A coupling is the size of eQVzz/h, for the isotope's tabulated quadrupole moment Q (Stone, IAEA, INDC(NDS)-0833, 2021).", "Spin–orbit coupling is left out, which can move the gradients at and beside Pt. In our tests it moved some heavy elements' by next to nothing, and Bi's in Bi₂Se₃ by over half.", "We haven't compared a gradient at Pt with measurement, so the known error doesn't cover it.", "The gradients are those of the magnetic state, whose order, uneven filling of the orbitals or slight distortion can give a site a gradient or an asymmetry that the structure's symmetry forbids. Where it makes a site's atoms differ, the largest is given. An NQR line leaves out the hyperfine field of that order, which would split it.", "The remaining notes are on the crystal's structure and ground state.", "r²SCAN puts the magnetic metals Cr, Fe and Co too low in energy beside many of their compounds, so one that has been made can seem unstable, most of all where that element is among its competing phases.", "r²SCAN can give a metal moments that are too large, or that the real one lacks, and can choose the wrong order."], "caution": "Some of these results are doubtful; see the notes after them.", "structure": {"cell": {"a": 3.102, "c": 6.115}, "sites": [["Ti", "2g", 0, 0, 0.2355], ["Cr", "1c", 0.5, 0.5, 0], ["Pt", "1d", 0.5, 0.5, 0.5]], "relaxed_in": "r²SCAN", "starting_structure": "a calculated one from the Alexandria database"}, "values": {"sites": {"Ti": {"Vzz_1e21_V_per_m2": 0.76, "asymmetry": 0.0, "isotope": "49Ti", "quadrupole_coupling_size_MHz": 4.53, "highest_NQR_line_MHz": 0.97}, "Cr": {"Vzz_1e21_V_per_m2": 3.69, "asymmetry": 0.0, "isotope": "53Cr", "quadrupole_coupling_size_MHz": 13.4, "highest_NQR_line_MHz": 6.69}, "Pt": {"Vzz_1e21_V_per_m2": -25.4, "asymmetry": 0.0, "Vzz_axis": "along c"}}}, "ground_state": {"method": "r²SCAN", "program": "dft", "energy_above_hull_meV_per_atom": 71, "magnetic_order": "ferromagnetic"}, "notes_on_the_results": {"notes": ["By Löwdin's projections in the DFT code, Pt's d orbitals hold 8.95 electrons, and dxy + dx²−y² − (dxz + dyz)/2 − dz² is +0.07, with z along the axis of Vzz. These counts move charge from anions to cations, so they compare only between sites with like neighbours, and to about 0.03 electron. A positive imbalance makes Vzz more positive, but uneven p orbitals, which aren't counted, often outweigh it.", "The gradient at Pt is what is left of large parts that cancel.", "At Ti and Cr, a coarser mesh of k-points may change the gradient by up to a quarter, or by 0.04 × 10²¹ V/m² where it is small."]}, "run_times": {"this_property": ["r²SCAN single point with electric field gradients (4 atoms, 16,848 k-points, spin-polarised): 48 s on 16 vCPUs (Intel Xeon).", "r²SCAN single point with electric field gradients on a coarser k-mesh as a check (4 atoms, 6,498 k-points, spin-polarised): 1.7 min on 4 vCPUs (Intel Xeon).", "r²SCAN single point (4 atoms, 3,600 k-points, spin-polarised): 78 s on 4 vCPUs (AMD EPYC).", "Together these used 25 vCPU-minutes."]}}